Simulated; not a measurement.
{"step": "cyclo[C(CH2CH3)CH2CH2CH2CH]* → cyclo[C(CH2CH3)CH2CH2CHCH]* + H*", "face": "Rh(100)", "about": "Part of a network of reactions for the thermal atomic layer deposition of Rh on itself. The slab was cut from the crystal at rev-vdW-DF2's lattice (a = 3.811 Å), and is 7.6 Å thick, with its lowest 60% of atoms held. In rev-vdW-DF2 its surface energy is 14% above that of the lowest face that was tried, (111). In rev-vdW-DF2's tests of this slab with Cl, CO and an adatom, a finer k-mesh than the energies' moved an energy of adsorption by up to 0.01 eV (0.6%), a wider cell (where the site was the same) by 0.007 eV (0.4%), and more held layers by 0.02 eV (1.1%), where the percentages are of those energies' mean size.", "method": "Plane-wave PAW DFT in our DFT code. rev-vdW-DF2 made the structures and vibrations, from starts that learned potentials proposed, and r²SCAN+rVV10, optB88-vdW and RPBE are single points on those structures. optB88-vdW is close kin to rev-vdW-DF2, so their agreement shows little, and RPBE has no dispersion, so it binds large fragments too weakly. A star marks what is adsorbed. Each fragment is alone in its cell on a clean face, where a film that grows is crowded and rough. Energies are electronic, with no zero-point energy unless they say so. The slab is Rh80, with its lowest 48 atoms held, in a cell of 1.16 nm² by 25 Å, with a dipole correction. Its k-mesh is 2×2 shifted for structures and 3×3 for energies, which are extrapolated from a Gaussian smearing of 0.2 eV. Each energy had a search for lower electronic states. rev-vdW-DF2's also tested for a magnet, and the other methods have spin only where it found one. Wavenumbers are with the slab held still, so by the reduced mass the stretch of a bond to one of its atoms is too low, by up to about half where that atom is much the lighter. Reactants and products are each at their lowest found, and apart, from runs that aren't among those timed here. Free molecules and solids were relaxed in rev-vdW-DF2 too, in cells and meshes of their own, and each method has one cutoff for them and the slab. Atoms count as bonded within 1.22 times the sum of their covalent radii plus 0.1 Å, and hollows of different stacking aren't told apart.", "search": "The learned potential PET-MAD began 18 scans and 40 guesses with the bonds half made, and refined the lowest, which it also tried at 24 other places. Another learned potential climbed from 32 copies of the lowest tops. DFT tried 2 of the lowest paths, and a lower one may exist. Moves between sites and conformers are taken to be faster than the step. One calculator jumped between all these structures, which is the likely cause of any warning on its trajectory's energy.", "known_errors": ["Against 15 barriers of small molecules on Ru, Rh, Ir and NiAl, derived from measurements (three are those of functionals that match molecular beams, one of them RPBE), the mean absolute error was 0.41 eV (46% of the mean size) in rev-vdW-DF2, 0.50 (55%) in r²SCAN+rVV10, 0.35 (39%) in optB88-vdW and 0.16 (18%) in RPBE. On average rev-vdW-DF2 put the 7 from the gas 0.56 eV (77%) too low, the 5 splittings on the surface 0.29 eV (31%) too low and the 3 recombinations 0.28 eV (22%) too high. In rev-vdW-DF2, 29 differences between them of over 0.2 eV (0.87 on average) were 58% off, and 86% had the right sign. So rev-vdW-DF2 missed our pass mark (0.2 eV and 25%, with differences under 50% off and 85% right in sign). RPBE met it. Trends between faces are barely tested. No measured case had a halogen, a precursor or a large ligand, or was on Mo or a silicide.", "A random 162 steps were searched again on PET-MAD alone, about three times as hard and from another seed. In rev-vdW-DF2 its top was over 0.1 eV lower (about 14% of a typical barrier) in 24, and that much higher in 11. Only 10 of the lower ones were converged saddles that lead to the products, and those were at most 0.5 eV lower.", "As a test of the program alone, VASP made r²SCAN+rVV10 single points on the same structures for 1099 steps of smaller fragments without spin. Its barriers differed from our DFT code's by a mean 0.004 eV (0.6% of their mean size), and by at most 0.03."], "outcome": "The top is a saddle that was converged on DFT's forces, with a negative curvature along its mode. DFT relaxations from its two sides gave the structures before and after it. Those could stop at 0.05 eV/Å, so either may be a shelf and no true minimum.", "top_above_the_reactants_eV": {"rev-vdW-DF2": 0.28, "r²SCAN+rVV10": 0.28, "optB88-vdW": 0.34, "RPBE": 0.35, "range": "0.07 eV, 22% of their mean size (0.06 eV without RPBE)"}, "top_above_the_free_molecule_eV": {"rev-vdW-DF2": -1.35, "r²SCAN+rVV10": -1.76, "optB88-vdW": -1.28, "RPBE": 0.53, "range": "2.29 eV, 186% of their mean size (0.48 eV without RPBE)", "signs": "differ, but only by RPBE's"}, "reaction_energy_eV": {"rev-vdW-DF2": -0.38, "r²SCAN+rVV10": -0.45, "optB88-vdW": -0.34, "RPBE": -0.28, "range": "0.17 eV, 47% of their mean size (0.11 eV without RPBE)", "signs": "agree"}, "rates": {"about": "By transition-state theory, at kT/h over the highest in free energy of the top and the two sides, with no tunnelling, diffusion or count of equivalent paths. Where two fragments meet, a constant is per site, and is to be multiplied by both coverages. The adsorbate's atoms vibrate harmonically on a rigid slab, with imaginary modes and those under 50 cm⁻¹ raised to that, which understates the entropy of what is loosely bound.", "°C": [200, 300, 400], "forward": {"rev-vdW-DF2_zero_point_change_to_the_top_eV": -0.12, "rev-vdW-DF2_prefactor_over_the_top_at_300_°C_per_s": "9.7e+12", "log10_rate_constant_per_s": {"rev-vdW-DF2": [11.2, 11.6, 11.8], "r²SCAN+rVV10": [11.2, 11.6, 11.8], "optB88-vdW": [10.5, 11.0, 11.3], "RPBE": [10.4, 10.9, 11.3], "range": [0.8, 0.7, 0.5], "range_without_RPBE": [0.7, 0.6, 0.5]}}, "backward": {"rev-vdW-DF2_zero_point_change_to_the_top_eV": 0.01, "rev-vdW-DF2_prefactor_over_the_top_at_300_°C_per_s": "4.7e+12", "log10_rate_constant_per_s": {"rev-vdW-DF2": [5.5, 6.7, 7.6], "r²SCAN+rVV10": [4.8, 6.2, 7.1], "optB88-vdW": [5.2, 6.5, 7.5], "RPBE": [5.8, 7.0, 7.9], "range": [1.0, 0.8, 0.8], "range_without_RPBE": [0.7, 0.5, 0.5]}}, "from_the_gas": {"about": "Of an ideal gas that is trapped at every collision, and then either leaves or takes this step, on 15 sites a nm².", "collisions_per_site_and_s_at_10_Pa": [8200.0, 7500.0, 6900.0], "log10_chance_per_collision": {"rev-vdW-DF2": [0.0, 0.0, 0.0], "r²SCAN+rVV10": [0.0, 0.0, 0.0], "optB88-vdW": [0.0, 0.0, 0.0], "RPBE": [-9.1, -8.3, -7.8], "range": [9.1, 8.3, 7.8], "range_without_RPBE": [0.0, 0.0, 0.0]}}}, "in_rev-vdW-DF2": {"apart": {"cyclo[C(CH2CH3)CH2CH2CH2CH]*": "C to 1 Rh; C to 2 Rh", "cyclo[C(CH2CH3)CH2CH2CHCH]*": "C to 1 Rh (×3)", "H*": "H to 2 Rh"}, "along_the_path": {"before": {"eV_against_the_top_on_the_structures_mesh": -0.04, "parting_C11–H13_Å": 1.22, "bonded": "C to 1 Rh (×3); H to 1 Rh"}, "top": {"eV_against_the_top_on_the_structures_mesh": 0.0, "parting_C11–H13_Å": 1.41, "bonded": "C to 1 Rh (×3); H to 1 Rh"}, "after": {"eV_against_the_top_on_the_structures_mesh": -0.67, "parting_C11–H13_Å": 3.43, "bonded": "C to 1 Rh (×3); H to 2 Rh"}}, "at_the_top": {"bonds_to_the_slab_Å": {"C8–Rh(s)": [2.15], "C9–Rh(s)": [2.18], "C11–Rh(s)": [2.23], "H13–Rh(s)": [1.71]}, "own_bonds_Å": {"C1–C5": 1.52, "C5–C8": 1.53, "C8–C9": 1.47, "C9–C11": 1.46, "C11–C14": 1.53, "C8–C17": 1.54, "C14–C17": 1.55}, "bader_charge_e": -0.04, "bader_charges_e": {"C1": 0.02, "C5": 0.05, "C8": -0.07, "C9": -0.1, "C11": -0.07, "C14": 0.03, "C17": 0.02}, "work_function_eV": {"clean": 5.37, "with_it": 4.29}, "d_band_centre_of_the_bonded_atoms_when_clean_eV": -1.69, "largest_move_of_a_slab_atom_Å": 0.21, "wavenumbers_cm-1": "642i 51 77 86 114 141 168 205 213 259 330 376 425 536 591 631 703 729 759 791 882 887 921 945 970 1019 1023 1053 1085 1111 1137 1164 1175 1213 1237 1251 1276 1306 1320 1337 1373 1386 1400 1410 1423 1627 2616 2712 2826 2849 2889 2938 2957 2967 2991 3012 3017", "structure_Å": "C1 0.00 0.00 3.12; H2 0.05 -0.52 2.13; H3 1.03 0.03 3.51; H4 -0.60 -0.64 3.77; C5 -0.62 1.38 2.98; H6 -1.63 1.30 2.54; H7 -0.77 1.80 4.00; C8 0.19 2.42 2.20; C9 -0.47 3.73 2.06; H10 -1.55 3.80 2.22; C11 0.42 4.83 2.41; H12 -0.03 5.64 3.01; H13 0.72 5.77 1.40; C14 1.73 4.23 2.93; H15 2.62 4.64 2.40; H16 1.86 4.49 3.99; C17 1.60 2.70 2.74; H18 2.42 2.30 2.09; H19 1.75 2.17 3.70; Rh(s) 0.17 2.00 0.10; Rh(s) 0.12 4.71 0.20"}}, "notes": ["In RPBE the reactant lies above the free molecule at this structure, so that method's rates here mean little.", "No barrier was sought between the gas and its adsorbed state."], "run_times": ["a search for a fragment's poses with the learned potential PET-MAD (99 atoms): 1,009 s on 16 vCPUs (Intel Xeon).", "a search for a step's saddles with the learned potential PET-MAD (99 atoms): 560 s on 16 vCPUs (Intel Xeon).", "rev-vdW-DF2 search for a saddle and its ends in our DFT code, with the learned potential PET-MAD choosing the steps (99 atoms): 1,659 s on 16 vCPUs (Intel Xeon).", "rev-vdW-DF2 relaxation of a slab in our DFT code (80 atoms): 67 s on 16 vCPUs (Intel Xeon).", "rev-vdW-DF2 single point on a slab in our DFT code, with a search for lower electronic states, 3 runs (80 to 99 atoms): 36 to 509 s each on 16 vCPUs (AMD EPYC).", "r²SCAN+rVV10 single point on a slab in our DFT code, with a search for lower electronic states, 2 runs (80 to 99 atoms): 157 to 190 s each on 16 vCPUs (AMD EPYC, Intel Xeon).", "optB88-vdW single point on a slab in our DFT code, with a search for lower electronic states, 2 runs (80 to 99 atoms): 68 to 129 s each on 16 vCPUs (AMD EPYC, Intel Xeon).", "RPBE single point on a slab in our DFT code, with a search for lower electronic states, 2 runs (80 to 99 atoms): 50 to 153 s each on 16 vCPUs (AMD EPYC, Intel Xeon).", "searches for saddles and their ends with a learned potential, and not DFT (99 atoms): 31 s on one shared H100.", "rev-vdW-DF2 force constants of an adsorbate by finite differences in our DFT code, 4 runs (99 atoms): 599 to 1,178 s each on 16 vCPUs (AMD EPYC, Intel Xeon)."]}